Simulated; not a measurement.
{"formula": "HfGeMoO6", "space_group": "P4_2nm", "property": "Bader charges", "method": {"name": "r²SCAN+U (U = 2.7 eV on Mo), with Bader's analysis of the density", "program": "our DFT code", "known_error": "In our tests on over 100 crystals, our DFT code's and VASP's mean charges of an element differed by 0.01 e in the median, and by about 0.3 e at most, in perchlorates, where our DFT code's match a calculation with all the electrons."}, "notes": ["A Bader charge is not an oxidation state: in a salt it's usually smaller, and in an alloy it also counts how the atoms share the space.", "Our own script averages the atoms' charges, and gives any maximum of the density on a bond between two like atoms of a non-metal or metalloid to those atoms.", "The values leave out spin–orbit coupling.", "The remaining notes are on the crystal's structure and ground state.", "The gap in r²SCAN+U may be too narrow, but a U on Mo or W can also open a gap in a crystal that is really a metal.", "r²SCAN+U can choose the wrong magnetic order, or give one to a crystal that really has none."], "structure": {"cell": {"a": 4.65, "c": 9.259}, "sites": [["Hf", "2a", 0, 0, 0], ["Ge", "2a", 0, 0, 0.3376], ["Mo", "2a", 0, 0, 0.6715], ["O", "4c", 0.1868, 0.1868, 0.4942], ["O", "4c", 0.1936, 0.1936, 0.1813], ["O", "4c", 0.2117, 0.2117, 0.8365]], "relaxed_in": "r²SCAN+U (U = 2.7 eV on Mo)", "starting_structure": "a calculated one from the Alexandria database"}, "values": {"mean_charges_e": {"Hf": 2.75, "Ge": 2.56, "Mo": 2.4, "O": -1.28}, "mean_basin_volumes_Å3": {"Hf": 9.8, "Ge": 6.2, "Mo": 10.6, "O": 12.2}}, "ground_state": {"method": "r²SCAN+U", "program": "our DFT code", "energy_above_hull_meV_per_atom": 80, "magnetic_order": "antiferromagnetic"}, "run_times": {"this_property": ["Our DFT code, r²SCAN+U single point with Bader charges (36 atoms, 100 k-points, spin-polarised): 57 s on 16 vCPUs (AMD EPYC)."]}}